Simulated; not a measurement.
{"formula": "YSc2Ni4Ge4", "space_group": "Immm", "property": "plasma frequency and Fermi velocity", "method": {"name": "r²SCAN", "program": "The DFT code and BoltzTraP2 26.3.1", "known_error": "In our tests on 28 metals, its plasma frequencies missed the measured ones by 13% in the median and were mostly too high, most of all in the magnets Fe and FeSn, at 1.7 and 2.6 times the measured."}, "notes": ["BoltzTraP2 interpolated the bands from 1483 irreducible k-points. The sums over the Fermi surface are at 300 K, without spin–orbit coupling. The plasma frequency is Drude's, unscreened. All electrons are taken to have one mean free path λ, which isn't calculated. Correlations that make electrons heavier are left out."], "structure": {"cell": {"a": 3.921, "b": 6.685, "c": 12.952}, "sites": [["Y", "2a", 0, 0, 0], ["Sc", "4j", 0.5, 0, 0.3728], ["Ni", "8l", 0, 0.3035, 0.3214], ["Ge", "4h", 0, 0.1872, 0.5], ["Ge", "4i", 0, 0, 0.2228]], "relaxed_in": "r²SCAN", "starting_structure": "a calculated one from the Open Quantum Materials Database"}, "values": {"plasma_frequency_eV": 2.59, "rms_fermi_velocity_1e5_m_per_s": 3.19, "resistivity_times_mean_free_path_1e-16_ohm_m2": 25.9, "lowest_plasma_frequency_eV": 1.93, "highest_plasma_frequency_eV": 3.23, "resistivity_times_mean_free_path_along_best_axis_1e-16_ohm_m2": 18.6, "resistivity_times_mean_free_path_along_worst_axis_1e-16_ohm_m2": 39.8}, "ground_state": {"method": "r²SCAN", "program": "dft", "energy_above_hull_meV_per_atom": 2, "magnetic_order": "none"}, "notes_on_the_results": {"notes": ["The plasma frequency is 3.23 eV along a, 2.44 along c and 1.93 along b, with a root mean square of 2.59. On their own k-mesh, these sums have 0.39 states per eV and atom at the Fermi level.", "The resistivity times λ is 18.6 × 10⁻¹⁶ Ω m² along a, 27.2 along c and 39.8 along b, with a harmonic mean of 25.9."]}, "run_times": {"this_property": ["r²SCAN single point with band energies, 8 runs (11 atoms, 240 k-points): from 5 s (bands at 77 k-points) to 21 s (bands at 741 k-points) on 16 vCPUs (AMD EPYC), summing to 2.1 min.", "BoltzTraP2, band interpolation and Boltzmann transport, 4 runs (11 atoms, 6 bands): from 5 s (77 irreducible k-points) to 17 s (1,483 irreducible k-points) on 4 vCPUs (AMD EPYC), summing to 34 s.", "Together these used 35 vCPU-minutes."]}}